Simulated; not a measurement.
{"formula": "Mg3GeN", "space_group": "Pm-3m", "property": "Bader charges", "method": {"name": "r²SCAN, with Bader's analysis of the density", "program": "our DFT code", "known_error": "In our tests on over 100 crystals, our DFT code's and VASP's mean charges of an element differed by 0.01 e in the median, and by about 0.3 e at most, in perchlorates, where our DFT code's match a calculation with all the electrons."}, "notes": ["A Bader charge is not an oxidation state: in a salt it's usually smaller, and in an alloy it also counts how the atoms share the space.", "Our own script averages the atoms' charges, and gives any maximum of the density on a bond between two like atoms of a non-metal or metalloid to those atoms.", "Electrons between the atoms, as in an electride, count as an atom's unless the density has a maximum there."], "caution": "The crystal's structure or ground state is in some doubt; see the notes after the results.", "structure": {"cell": {"a": 4.238}, "sites": [["Mg", "3c", 0, 0.5, 0.5], ["Ge", "1a", 0, 0, 0], ["N", "1b", 0.5, 0.5, 0.5]], "relaxed_in": "r²SCAN", "starting_structure": "a calculated one from the Open Quantum Materials Database"}, "values": {"mean_charges_e": {"Mg": 1.65, "Ge": -2.4, "N": -2.54}, "mean_basin_volumes_Å3": {"Mg": 5.7, "Ge": 39.3, "N": 19.8}}, "ground_state": {"method": "r²SCAN", "program": "our DFT code", "energy_above_hull_meV_per_atom": 100, "magnetic_order": "ferromagnetic", "kind_of_order_is_decided_in_this_method": false}, "notes_on_the_results": {"notes": ["The remaining notes are on the crystal's structure and ground state.", "The magnetic order is undecided, since the lowest states are too close to rank with confidence. DFT often gives a metal weak moments that the real one lacks, so this one's may not be real."]}, "run_times": {"this_property": ["Our DFT code, r²SCAN single point with Bader charges (5 atoms, 1,372 k-points, spin-polarised): 17 s on 4 vCPUs (AMD EPYC)."]}}